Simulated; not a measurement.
{"what": "Modifying a surface, as before an etch: added Cl, on bare Ge(111), with adatoms and rest atoms (2×2)", "coverage": "12 Cl atoms in the cell, which is 7.2 per nm², or 1 for each (1×1) cell of the unreconstructed face", "series": "The coverage changes, through 2, 4, 6, 8, 12, 16, 18 and 24 in the cell.", "method": "Plane-wave PAW DFT in our DFT code, with a smooth cutoff centred on 570 eV, a Γ-centred 3×3 mesh, a dipole correction, and Gaussian smearing of 0.02 eV, extrapolated to zero. Slabs and gases were relaxed in r²SCAN+rVV10. RPBE, rev-vdW-DF2 and HSE06 are single points on the r²SCAN+rVV10 structures and lattice, and of those only rev-vdW-DF2 has dispersion. The cell keeps the untreated lattice, so a modified layer can be strained. Energies have no zero-point, thermal or spin–orbit terms, and none is a barrier. Each slab's energy had a search for lower electronic states, spin-polarised ones included (a lighter one in HSE06). Each gas is the lowest of a few shapes, in each functional's own lowest spin, which needn't be the measured ground state.", "starting_surface": "Ge₇₅H₁₂, over 166.3 Å². The slab was cut from the bulk crystal, with 3 bilayers, adatoms on T4 sites and an H-capped back. The lowest bilayer and its H are held. The (2×2) pattern is a model of the real face's larger c(2×8) reconstruction.", "search": "Basin hopping with short anneals, on the learned potentials PET-MAD-XS and PET-MAD-S (1.6), which have no spin, tried 11,082 structures, with the added atoms on the surface, in its bonds and beneath it. From the lowest, 200 more were tried on another learned potential. The lowest structures on like materials and at a neighbouring coverage (after a further search) were also tried here, first on a learned potential. The surface's own atoms could move, but none was added or lost. A structure didn't count if a molecule had come off, if two like added atoms had bonded, if one lay among the held atoms, or if it stood over 6 Å above the starting top. DFT calculated 18 of them and relaxed 9, with PET-MAD-S choosing the optimiser's steps. The lowest in this cell needn't be the real surface's form, nor one that it can reach.", "known_errors": "This kind's check against measurements passed for structures, and missed for energies and levels. In r²SCAN+rVV10, 25 bond lengths of adatoms on metals, Si and Ge were off by a mean 1.3% (0.03 Å), and the commonest site was right in all 30 layers, though for I on Ni(100) the lowest structure was a rebuilt one, and not the measured overlayer. It overbound H, O, Cl and I on metals by a mean 12% of the bond to the free atom (0.41 eV in 14 cases, against a mark of 8%), and by 28% in the four with a halogen. On those 14, rev-vdW-DF2 erred by 12% and RPBE by 5%. They take the lowest calculated coverage, which can be below the measured one. In r²SCAN+rVV10, eight changes of a work function, ionisation energy or electron affinity were off by a mean 38% (0.51 eV, against a mark of 25%), and 11 of 12 measured signs were right. The largest error was 87% (2.6 eV), for O on diamond, where the search found a rebuilt layer that the real surface needn't have. No binding energy was checked on a semiconductor. Against nine measured enthalpies of reactions among main-group gases, the bare electronic energies were off by a mean 2% (0.16 eV) in r²SCAN+rVV10, 8% in RPBE, 5% in rev-vdW-DF2 and 2% in HSE06. Against four of tungsten's fluorides, which also lack spin–orbit coupling, r²SCAN+rVV10 overbound by a mean 7% (0.9 eV). Removal energies haven't been checked against measurements, and aren't etch rates. They can jump by several eV between coverages, with how well the hole heals. Of about 1,600 whose remaining atoms another calculation also reached, a fifth were over 10% lower with the rest in its lowest known form. RPBE's removal energies can be far below the others'. In one test each on Si, TiN and HfO₂, relaxing the slabs in RPBE at its own volume raised them by 1, 5 and 19% (up to 0.65 eV), which closed under a fifth of that difference. A second search, twice as hard and from another seed, ended over 0.05 eV a cell above or below the first in 3 of 78 plain overlayers, and in 33 of 76 rebuilt layers. Those 33 differed by a median 3% of the mean reaction energy (0.04 eV), and four by over 10%. On the same structures and one k-point, VASP differed from our DFT code by a mean 0.7% in both 173 reaction energies (0.01 eV) and 100 removal energies (0.03 eV). Lower structures can still have been missed. A rebuilt layer's shift of levels depends on the structure that its search ended in, which all the methods share. In 76 such layers a second search moved it by a mean 22% (0.24 eV) in r²SCAN+rVV10, and by up to 2 eV, with a change of sign. It moved 78 plain overlayers' shifts by a mean 4%, and seven of those by 0.05 to 0.5 eV.", "lowest_structure_in_r²SCAN+rVV10": "Back bonds broken in the cell: 9. Added atoms that lie beneath a neighbour: 0. Atoms other than H, N, O, S and halogens that lie over 1.2 Å from the starting places that they best match: 3 Ge (up to 3.4 Å). New bonds among the surface's own atoms: 2 Ge–Ge.", "reaction_energies_eV (negative is downhill)": [{"reaction": "1/2 Cl₂(g) → Cl(surface)", "mean_from_the_starting_surface": {"r²SCAN+rVV10": -2.21, "RPBE": -1.67, "rev-vdW-DF2": -1.95, "HSE06": -2.01}, "methods_on_its_sign": "they agree", "mean_from_8_to_12_in_the_cell": {"r²SCAN+rVV10": -2.16, "RPBE": -1.55, "rev-vdW-DF2": -1.87, "HSE06": -1.92}}, {"reaction": "Cl(g) → Cl(surface)", "mean_from_the_starting_surface": {"r²SCAN+rVV10": -3.52, "RPBE": -2.96, "rev-vdW-DF2": -3.36, "HSE06": -3.32}, "methods_on_its_sign": "they agree"}, {"reaction": "HCl(g) → Cl(surface) + 1/2 H₂(g)", "mean_from_the_starting_surface": {"r²SCAN+rVV10": -1.25, "RPBE": -0.76, "rev-vdW-DF2": -1.09, "HSE06": -1.03}, "methods_on_its_sign": "they agree"}], "taking_off_an_atom": {"about": "The energy to take one atom of the surface into the gas, alone or with ligands from within 5 Å. PET-MAD-S ranked up to 12 unlike atoms that have enough within that reach, mostly with only their own and the nearest others, and DFT relaxed what the easiest of those left behind. That had no further search, so each value is an upper bound on its reaction's energy in this cell. A lone atom was taken from a modified site. Bonds and moves are net changes, since a like atom can drop into the hole. Only these products were tried.", "from_this_surface": [{"leaves_as": "GeCl(g)", "its_unpaired_electrons_in_r²SCAN+rVV10": 1, "energy_eV": {"r²SCAN+rVV10": 3.66, "RPBE": 2.46, "rev-vdW-DF2": 3.37, "HSE06": 3.23}, "methods_on_the_sign": "they agree", "bonds_cut": {"Ge–Ge": 2, "Ge–Cl": 1}, "net_bonds_gained_by_the_rest": {"Ge–Ge": 1}, "its_ligands": "It had 1 of its 1 ligand already. For this product no atom was tried with its neighbours' ligands, which could cost less.", "atoms_tried": 10, "largest_move_of_the_rest_Å": 2.27}, {"leaves_as": "GeCl₂(g)", "its_unpaired_electrons_in_r²SCAN+rVV10": 0, "energy_eV": {"r²SCAN+rVV10": 2.19, "RPBE": 0.66, "rev-vdW-DF2": 1.64, "HSE06": 1.6}, "methods_on_the_sign": "they agree", "bonds_cut": {"Ge–Ge": 2, "Ge–Cl": 1}, "net_bonds_gained_by_the_rest": {"Ge–Ge": 1, "Ge–Cl": 1}, "its_ligands": "It had 2 of its 2 ligands already.", "atoms_tried": 12, "largest_move_of_the_rest_Å": 2.18}, {"leaves_as": "GeCl₄(g)", "its_unpaired_electrons_in_r²SCAN+rVV10": 0, "energy_eV": {"r²SCAN+rVV10": 3.44, "RPBE": 1.62, "rev-vdW-DF2": 2.88, "HSE06": 2.69}, "methods_on_the_sign": "they agree", "bonds_cut": {"Ge–Ge": 2, "Ge–Cl": 3}, "net_bonds_gained_by_the_rest": {"Ge–Ge": 1, "Ge–Cl": 1}, "its_ligands": "It had 2 of its 4 ligands, and took 2 from other atoms.", "atoms_tried": 12, "largest_move_of_the_rest_Å": 1.34}], "from_the_starting_surface": [{"leaves_as": "Ge(g)", "its_unpaired_electrons_in_r²SCAN+rVV10": 2, "energy_eV": {"r²SCAN+rVV10": 4.41, "RPBE": 3.93, "rev-vdW-DF2": 4.42, "HSE06": 4.14}, "methods_on_the_sign": "they agree", "bonds_cut": {"Ge–Ge": 4}, "atoms_tried": 5, "largest_move_of_the_rest_Å": 0.51}]}, "the_modified_layer": {"about": "All in r²SCAN+rVV10, as means over each group. For the surface's own atoms, two numbers are the values before and after the modification. Bonds are judged by distance. A back bond joins two of the starting surface's atoms, other than H and terminal groups, and counts as broken once it's 25% longer or another atom has gone into it. ICOHP (more negative for a stronger covalent bond, and not a bond energy) and the bond order ICOBI come from our DFT code's own, still provisional projection, and compare only between bonds of the same elements. Bader's charges are left out where their basins are in doubt. Löwdin's depend on the projection, and show only trends.", "added_atoms": [{"atoms": "11 Cl, bonded to 1 Ge", "height_over_those_Å": 2.05, "Bader_charge_e": -0.52, "Löwdin_charge_e": -0.2, "Cl–Ge": {"length_Å": 2.166, "range_Å": [2.14, 2.21], "ICOHP_eV": -6.32, "ICOBI": 0.89}}, {"atoms": "1 Cl, bonded to 2 Ge", "height_over_those_Å": 0.62, "Bader_charge_e": -0.54, "Löwdin_charge_e": -0.14, "Cl–Ge": {"length_Å": 2.426, "range_Å": [2.33, 2.53], "ICOHP_eV": -3.45, "ICOBI": 0.55}}], "lowest_and_highest_added_atom_over_the_starting_top_Å": [0.71, 2.6], "mean_distance_to_the_nearest_like_added_atom_Å": {"Cl": 3.7}, "the_surface's_atoms": [{"atoms": "11 Ge, bonded to 1 Cl of the added atoms", "rise_Å": 0.04, "Bader_charge_e": [0.02, 0.5], "change_of_Löwdin_charge_e": 0.31, "back_bonds_an_atom": {"before": 3.7, "kept": 2.6, "broken": 1.1, "new": {"Ge": 0.3}}, "kept_back_bonds": {"to": "Ge", "length_Å": [2.502, 2.446], "ICOHP_eV": [-4.71, -5.23], "ICOBI": [0.855, 0.861]}}, {"atoms": "1 Ge, bonded to 2 Cl of the added atoms", "rise_Å": 1.09, "Bader_charge_e": [0.14, 0.86], "change_of_Löwdin_charge_e": 0.41, "back_bonds_an_atom": {"before": 4.0, "kept": 1.0, "broken": 3.0, "new": {"Ge": 1.0}}, "kept_back_bonds": {"to": "Ge", "length_Å": [2.629, 2.5], "ICOHP_eV": [-3.62, -4.83], "ICOBI": [0.767, 0.816]}}], "broken_back_bonds_in_the_cell": 9}, "levels_eV": {"about": "The edges are the highest filled and lowest empty levels on the mesh, from the vacuum over the top face. The whole slab's are often states of its untreated back, so the upper half's take only levels with a third or more of their weight above about the starting slab's middle, and can jump by 1 eV or more as a level crosses that share. They are a thin slab's, which may be surface states, and aren't the bulk's ionisation energy or electron affinity.", "edges": {"r²SCAN+rVV10": {"before": {"whole_slab": [-4.66, -4.32], "upper_half": [-4.66, -4.32]}, "after": {"whole_slab": [-5.89, -5.14], "upper_half": [-5.89, -5.14]}}, "HSE06": {"before": {"whole_slab": [-4.73, -4.1], "upper_half": [-4.73, -4.1]}, "after": {"whole_slab": [-6.12, -5.0], "upper_half": [-6.12, -5.0]}}}, "rise_of_the_vacuum_level_over_the_held_atoms'_potential": {"r²SCAN+rVV10": 1.14, "RPBE": 1.17, "rev-vdW-DF2": 1.16, "HSE06": 1.28}}, "other_structures": {"others_that_r²SCAN+rVV10_relaxed_to_within_0.01_to_0.2_eV_a_cell": 1}, "structure": {"about": "Relaxed in r²SCAN+rVV10, in Cartesian Å, and without its 60 deepest atoms.", "cell": [[13.856, 0.0, 0.0], [-6.928, 12.0, 0.0], [0.0, 0.0, 30.0]], "added": ["Cl 10.83 2.99 14.81", "Cl -6.41 12.00 14.72", "Cl 2.75 11.90 14.04", "Cl 3.40 2.05 12.99", "Cl 7.00 3.98 12.99", "Cl -3.55 9.98 12.98", "Cl 0.09 8.07 12.98", "Cl -3.46 6.07 12.98", "Cl 3.48 6.05 12.98", "Cl 6.56 0.02 12.94", "Cl -0.11 3.77 12.93", "Cl 6.75 8.22 12.91"], "others": ["Ge 4.21 9.90 13.55", "Ge 11.16 1.53 13.29", "Ge 5.98 11.73 13.17", "Ge 3.58 10.00 11.06", "Ge 10.43 2.01 10.95", "Ge 6.90 12.00 10.89", "Ge 3.48 2.01 10.83", "Ge -3.46 10.01 10.83", "Ge 6.96 4.01 10.82", "Ge -3.44 6.03 10.82", "Ge 0.06 8.02 10.82", "Ge 6.93 0.00 10.81", "Ge 3.46 6.03 10.81", "Ge -0.01 3.95 10.75", "Ge 6.91 8.07 10.71", "Ge 2.38 11.96 10.17", "Ge 2.29 0.01 10.09", "Ge 9.28 3.99 10.09", "Ge 2.39 8.09 10.08", "Ge -1.12 6.01 10.07", "Ge 5.78 6.01 10.05", "Ge 2.32 4.01 10.05", "Ge -4.61 8.02 10.04", "Ge -1.14 10.00 10.04", "Ge 5.79 2.01 10.04", "Ge 12.68 1.96 9.98", "Ge 5.75 10.06 9.94"]}, "beyond_DFT": {"method": "The RPA is exact exchange and the random-phase approximation's correlation on PBEsol's orbitals, in our DFT code, as single points without spin on the r²SCAN+rVV10 structures, and rSE adds renormalised single excitations. The slabs have one shifted k-point, or 2×2 where that needed a large correction, and 10 Å or more of vacuum, and the response a cutoff of 200 eV, with our DFT code's own corrections for the mesh and that cutoff. A 2×2 mesh moved three such energies by at most 2%, and six with large corrections by 1 to 22% (about 0.02 eV at most). 400 eV moved three on Si(100) by about 1%. These values haven't been checked against measurements.", "k_mesh": "1×1", "reaction": "1/2 Cl₂(g) → Cl(surface)", "mean_from_the_starting_surface_eV": {"RPA": -2.06, "RPA+rSE": -2.2}}, "run_times": ["r²SCAN+rVV10 relaxation of the starting surface in our DFT code, with other functionals' single points (87 atoms): 3,707 s on 16 vCPUs (Intel Xeon Platinum 8375C).", "r²SCAN+rVV10 relaxations of a gas in our DFT code, with other functionals' single points, 8 runs (1 to 5 atoms): 29 to 471 s each on 8 vCPUs (AMD EPYC).", "relaxations with the treatment undone, on the learned potential PET-MAD-S (1.6): 42 s on 16 vCPUs (AMD EPYC 9755).", "r²SCAN+rVV10 relaxations of the surfaces that products leave behind, in our DFT code, with other functionals' single points, 2 runs (86 to 97 atoms): 8,936 to 10,739 s each on 32 vCPUs (AMD EPYC 9755, Intel Xeon 6975P-C).", "HSE06 single points in our DFT code, from r²SCAN+rVV10's states, 2 runs (87 to 99 atoms): 128 to 240 s each on one H100.", "basin hopping on the learned potentials PET-MAD-XS and PET-MAD-S (1.6), 3 runs (99 atoms): 1,565 to 3,300 s each on 16 vCPUs (AMD EPYC, Intel Xeon).", "random changes to structures, with no calculation: 6 s on 4 vCPUs (Intel Xeon).", "relaxations with a learned potential, and not DFT, 3 runs (99 atoms): 1 to 20 s each on one shared H100.", "r²SCAN+rVV10 relaxations of a coverage's candidates in our DFT code, with other functionals' single points (99 atoms): 3,623 s on 32 vCPUs (Intel Xeon 6975P-C).", "the RPA on PBEsol's orbitals, in our DFT code, 3 runs (2 to 99 atoms): 15 to 123 s each on one H100."]}